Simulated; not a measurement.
{"formula": "CaTi2O5", "space_group": "Pbam", "property": "point defect", "of": {"defect": "interstitial Ti"}, "method": {"name": "r²SCAN supercell at one k-point, searched from several starting structures in PBEsol, relaxed in VASP, given its energies by single points in our DFT code, corrected for its size, and set against HSE06's band edges", "program": "VASP 6.6.1 for the supercells' structures, with our DFT code for their energies, our DFT code for the band edges and the permittivity, and pydefect 0.10.1 for the correction", "known_error": "This sort of defect wasn't checked systematically, but donors' levels deeper than 0.1 eV were 0.4 eV from measured ones on average, and anion vacancies' 0.6 eV; formation energies were 0.5 eV off for Schottky and Frenkel pairs, nearly all in halides, and a like calculation of neutral oxygen vacancies was 0.8 eV off. All those tests but the oxygen vacancies' had VASP's energies for the supercells, and not our DFT code's. The cells weren't relaxed again in our DFT code, which would usually change the energies only slightly. A capture's relaxation and emission peak are more sensitive to that."}, "notes": ["Charges from +4 to +2 were calculated, in a supercell of 64 atoms whose images lie 9.6 Å apart. There, at one mean-value k-point, away from Γ, VASP relaxed eight defect structures with PBEsol, and then, with r²SCAN, the best at each charge that the defect held. A relaxation stops, often at its first step in the second functional, once it is predicted to gain under 4 meV more in the first or 8 meV in the second, and that gain is counted. One that runs out of steps may have up to 50 meV left. The size correction (after Kumagai and Oba) uses a static permittivity of 15 to 44 by axis.", "Where Ti has a partly filled d or f shell, its levels are less sure, since r²SCAN misplaces such a shell.", "The remaining notes are on the crystal's structure and ground state.", "In a wide-gap oxide of Ti, V, Nb, Ta, Mo or W, the gap in r²SCAN is typically 0 to 15% below the measured edge of absorption, by our tests."], "caution": "Some of these results are doubtful; see the notes after them.", "structure": {"cell": {"a": 7.559, "b": 8.531, "c": 5.854}, "sites": [["Ca", "4g", 0.1362, 0.3353, 0], ["Ti", "4e", 0, 0, 0.2407], ["Ti", "4h", 0.1152, 0.6424, 0.5], ["O", "4f", 0, 0.5, 0.2871], ["O", "4g", 0.1566, 0.0564, 0], ["O", "4h", 0.1585, 0.0742, 0.5], ["O", "8i", 0.1046, 0.7946, 0.2606]], "relaxed_in": "r²SCAN", "starting_structure": "a guess, made by putting other elements into another crystal's structure, and relaxing or resizing it with learned potentials"}, "values": {"host_band_gap_eV": 4.29, "stable_charges": [4, 3, 2, 1], "further_charges_may_be_stable": true, "transition_levels": [{"charges": "+4/+3", "above_valence_band_eV": 2.87, "below_conduction_band_eV": 1.43}, {"charges": "+3/+2", "above_valence_band_eV": 3.31, "below_conduction_band_eV": 0.98}, {"charges": "+2/+1", "above_valence_band_eV": null, "below_conduction_band_eV": null}], "formation_energy_with_fermi_level_at_valence_band_top_eV": {"+4": -11.6, "+3": -8.73, "+2": -5.42, "+1": null}, "formation_energy_with_fermi_level_in_mid_gap_eV": -3.01, "growth_for_these_energies": {"favours_the_defect": "most", "chemical_potentials_from_elements_at_0_K_eV": {"Ti": -1.58}, "in_equilibrium_with": ["solid CaTiO₃ from the Materials Project", "solid Ti₄O₇ from the Materials Project"]}, "opposite_growth": {"chemical_potentials_from_elements_at_0_K_eV": {"Ti": -7.83}, "in_equilibrium_with": ["O₂ gas at 1000 K and 1 bar", "solid CaTiO₃ from the Materials Project"], "adds_to_formation_energy_eV": 6.25}, "unpaired_electrons": {"+4": 0, "+3": 1, "+2": 0}, "capture_of_a_carrier": {"charge_before": 3, "captures": "hole", "zero_phonon_line_eV": 2.87, "relaxation_energy_eV": 1.07, "mean_phonon_energy_meV": null, "huang_rhys_factor": null, "classical_barrier_to_nonradiative_capture_eV": null, "emission_peak_if_radiative_eV": 1.79, "emission_width_at_300_K_eV": 0.65}}, "ground_state": {"method": "r²SCAN", "program": "our DFT code", "energy_above_hull_meV_per_atom": 0, "magnetic_order": "none"}, "notes_on_the_results": {"notes": ["Aligned by the mean electrostatic potential, HSE06's valence-band top lies 0.66 eV below r²SCAN's, and its conduction-band bottom 0.56 eV above r²SCAN's, whose gap is 3.07 eV with the supercell's settings. Unless it is said below, a deep level stays put while those edges move, so its depth changes by that edge's shift.", "The formation energies and levels are from single points in our DFT code with r²SCAN, at the same k-point, on the structures that VASP relaxed: the perfect cell's and the defect's at charges of +4, +3 and +2. The elements' energies are our DFT code's too, as the chemical potentials are. The structures, the spins, the orbitals that decide which states count, the band masses and the relaxation that follows a capture are VASP's. So are r²SCAN's own gap and band edges above, and the energy by which the perfect crystal traps a carrier, which therefore compares only roughly with the energies here.", "The level (+2/+1) isn't settled: at a charge of +1, its electron might trap itself in so polar a crystal, and no distortion that would trap it was calculated. It isn't known whether the defect can turn negative.", "At a charge of +4, it has 5 O at 1.79 to 1.96 Å. At a charge of +3, with one unpaired electron and 57% of the atoms' spin on one Ti, it has 6 O at 1.93 to 2.26 Å. At a charge of +2, it has 6 O at 1.96 to 2.26 Å.", "From its element at 0 K, whatever else that would form, it costs 1.58 eV less.", "At a charge of +3 the defect can capture a hole from the valence-band top, which frees 2.87 eV. The atoms then rearrange, by 28.0 amu^½ Å in mass-weighted distance, and give 1.07 eV to phonons, so the emission peaks at 1.79 eV. Of that relaxation, 0.27 eV is the correction for the cell's size, mostly for the ions' polarisation beyond it. The motion and its forces are only those within the cell. An atom moves by 1.5 Å or more, so that distance is too long if a like site lies nearer. By the forces that set off that motion, the phonons' mean energy is 57 meV, and so the Huang–Rhys factor is 19. That makes the band 0.58 eV wide at half its height in the cold, and 0.65 eV at 300 K. The two states' parabolas cross 0.75 eV up, which is the classical barrier to capture without light. Any error in HSE06's gap passes into these energies. One pair of parabolas doesn't describe so long a move, so the phonons' energy, the Huang–Rhys factor and the barrier can't be trusted. This isn't the light of a transition within Ti's own d or f shells, which wasn't calculated. The hole is taken from its band's edge, though by this method it first traps itself in this crystal, by 0.72 eV, which would lower the zero-phonon line by as much. In our tests in GaN, this method's emission peaks were 0.15 to 0.9 eV too low.", "These further numbers aren't settled. With a calculated band mass of 2 free-electron masses, a hydrogen-like model would bind the electron at a charge of +1 by roughly 0.16 eV.", "Whether a charge more negative than +1 is stable isn't known, since that turns on an energy that this method can't give.", "These numbers aren't settled, and are only for information. With the Fermi level at the valence-band top, the formation energy came out at −1.29 eV or less at a charge of +1 and 2.96 eV or less at 0. A bound isn't a run's energy, but that of the next charge with a weakly bound carrier added.", "O₂ is taken as no richer than at 1000 K and 1 bar, and all else is at 0 K. With the Fermi level less than 2.91 eV above the valence-band top its energy is below zero, so it would form until it had pushed the Fermi level back.", "The size correction reaches 2.0 eV, so the energy at a charge of +4 is less sure. Each charge's spin was chosen at a k-point that splits degenerate levels, and in PBEsol unless another came close there, so a higher one may be the true one. Only its likeliest places were calculated, so a lower one may have been missed. Only the nearest neighbours are listed, so longer bonds may be left out. In such a compound of Ti, HSE06's gap may be too wide as well as too narrow, and the levels' depths err with it. The edges' error also passes into the formation energies of charged states, and of those with a shallow or localised carrier."]}, "run_times": {"this_property": ["Our DFT code, r²SCAN single point (32 atoms, 24 k-points): 18 s on 4 vCPUs (AMD EPYC).", "Our DFT code, HSE06 single point with band energies (32 atoms, 16 k-points, bands at 4 k-points): 3.1 min on 16 vCPUs (AMD EPYC).", "Our DFT code, r²SCAN single point with band energies (32 atoms, 54 k-points, bands at 4 k-points): 24 s on 4 vCPUs (AMD EPYC).", "Our DFT code, r²SCAN DFPT Γ-point phonons, permittivity and Born charges with their ground state (32 atoms, 24 k-points, further k-points of its own for the field's response): 92 s on 16 vCPUs (AMD EPYC).", "pydefect, finite-size charge corrections, 13 runs: 2 to 3 s each on 4 vCPUs, summing to 31 s.", "Our DFT code, r²SCAN single point, 4 runs (1 k-point): from 18 s (64 atoms) to 50 s (65 atoms, spin-polarised, charged cell) on 4 vCPUs (Intel Xeon), summing to 2.1 min.", "Its runs, timed or not, include those on the perfect crystal, and any on an element, but not those behind its hull of competing phases."]}}